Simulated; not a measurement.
{"formula": "In7GaO12", "space_group": "C2/c", "property": "Seebeck coefficient against doping and temperature", "of": {"carriers": "holes"}, "method": {"name": "Boltzmann equation at a constant relaxation time, on r²SCAN's bands with spin–orbit coupling", "program": "The DFT code and BoltzTraP2 26.3.1"}, "notes": ["BoltzTraP2 interpolated the bands from 117 k-points that symmetry leaves distinct, and misses further points near the edges by about 4 meV.", "Each mass is that of one parabolic band with as many holes and the same conductivity or Seebeck coefficient.", "The values without an axis are for grains of all orientations side by side. In so low a symmetry the axes are the conductivity's principal ones, which are found anew at each doping and temperature.", "While one sign of carrier conducts, the coefficient depends on how the relaxation time changes with energy, and not on its length. The second set of values has scattering in proportion to the density of states, which in doped crystals missed measurements by more, nearly always falling short, and sometimes had the wrong sign.", "Doping only moves the Fermi level in the static crystal's bands, which is crude at 10²¹ per cm³. Phonon drag and polarons are left out, and whether the crystal can be so doped or so heated isn't calculated.", "The remaining notes are on the crystal's structure and ground state.", "The gap of an oxide of Zn, Cd, In or tetravalent Sn in r²SCAN is often half the real one."], "caution": "Some of these results are doubtful; see the notes after them.", "values": {"net_doping_per_cm3": [1e+18, 1e+19, 1e+20, 1e+21], "seebeck_coefficient_microvolt_per_K": {"300 K": [776, 578, 380, 190], "600 K": [846, 648, 450, 253], "900 K": [876, 680, 482, 284]}, "seebeck_coefficient_with_scattering_by_density_of_states_microvolt_per_K": {"300 K": [707, 509, 314, 136], "600 K": [809, 611, 413, 220], "900 K": [336, 655, 462, 266]}, "seebeck_coefficient_by_axis_microvolt_per_K": {"best conducting": {"300 K": [775, 577, 379, 186], "600 K": [842, 644, 446, 248], "900 K": [873, 676, 478, 279]}, "second": {"300 K": [773, 574, 377, 186], "600 K": [839, 641, 443, 245], "900 K": [868, 672, 474, 276]}, "third": {"300 K": [782, 584, 387, 202], "600 K": [863, 664, 466, 270], "900 K": [892, 696, 498, 300]}}, "conductivity_over_relaxation_time_1e18_per_ohm_m_s": {"300 K": [0.0042, 0.042, 0.41, 3.7], "600 K": [0.0027, 0.027, 0.27, 2.6], "900 K": [0.002, 0.02, 0.2, 2.0]}, "conductivity_over_relaxation_time_by_axis_1e18_per_ohm_m_s": {"best conducting": {"300 K": [0.0051, 0.051, 0.5, 4.6], "600 K": [0.0032, 0.032, 0.32, 3.0], "900 K": [0.0024, 0.024, 0.24, 2.3]}, "second": {"300 K": [0.0045, 0.045, 0.45, 4.0], "600 K": [0.0028, 0.028, 0.28, 2.7], "900 K": [0.0021, 0.021, 0.2, 2.0]}, "third": {"300 K": [0.0029, 0.029, 0.29, 2.6], "600 K": [0.0021, 0.021, 0.21, 2.0], "900 K": [0.0017, 0.017, 0.17, 1.6]}}, "fermi_level_below_the_valence_band_top_eV": {"300 K": [-0.17, -0.11, -0.05, 0.01], "600 K": [-0.41, -0.29, -0.17, -0.05], "900 K": [-0.66, -0.48, -0.3, -0.12]}, "conductivity_mass_in_electron_masses": {"300 K": [6.7, 6.8, 6.8, 7.5], "600 K": [10, 10, 10, 11], "900 K": [14, 14, 14, 14]}, "seebeck_mass_in_electron_masses": {"300 K": [8.9, 8.9, 8.9, 8.8], "600 K": [7.7, 7.7, 7.7, 7.5], "900 K": [6.6, 6.6, 6.6, 6.4]}, "highest_power_factor_over_relaxation_time_1e10_W_per_m_K2_s": {"300 K": 13, "600 K": 16, "900 K": 16}, "doping_at_that_power_factor_per_cm3": {"300 K": 1e+21, "600 K": 1e+21, "900 K": 1e+21}, "seebeck_coefficient_at_that_power_factor_microvolt_per_K": {"300 K": 190, "600 K": 253, "900 K": 284}, "gap_of_these_bands_eV": 1.71}, "structure": {"cell": {"a": 14.171, "b": 10.045, "c": 10.043, "beta": 134.84}, "sites": [["In", "4a", 0, 0, 0], ["In", "4e", 0, 0.2204, 0.25], ["In", "4e", 0, 0.7093, 0.25], ["In", "8f", 0.2148, 0.2512, 0.7178], ["In", "8f", 0.2446, 0.4973, 0.5299], ["Ga", "4b", 0, 0.5, 0], ["O", "8f", 0.0841, 0.3729, 0.4545], ["O", "8f", 0.098, 0.1341, 0.7419], ["O", "8f", 0.1269, 0.3665, 0.0392], ["O", "8f", 0.1336, 0.4155, 0.7617], ["O", "8f", 0.1346, 0.1396, 0.2293], ["O", "8f", 0.1398, 0.0983, 0.5065]], "relaxed_in": "r²SCAN", "starting_structure": "an ordered model of a disordered alloy, made by putting other elements into a structure from the Materials Project or the Crystallography Open Database and relaxing it with the learned potential PET-OMat"}, "ground_state": {"method": "r²SCAN", "program": "dft", "energy_above_hull_meV_per_atom": 19, "magnetic_order": "none"}, "notes_on_the_results": {"notes": ["The holes are so heavy that they may hop rather than move in bands, which the calculation assumes.", "The bands have a gap of 1.71 eV, against a gap of 1.71 eV without spin–orbit coupling.", "Within 0.3 eV of their top, the valence bands have maxima at a point near k = (0.1, 0, 0.18) (2 valleys), at a point near k = (0.05, 0.12, −0.18) (one valley, 0.06 eV lower), at the zone-boundary point k = (1, 0, 0) (one valley, 0.10 eV lower), at a point near k = (0.33, 0.27, −0.02) (one valley, 0.12 eV lower) and further off at other points. Here k is in the reciprocal axes of the conventional cell. Valleys with a barrier of under 15 meV between them count as one.", "At 900 K and light doping, the undoped crystal's own electrons and holes shrink the second set's values, which then hang on the gap.", "The highest power factor is sought among the dopings of 10¹⁷ to 10²¹ per cm³ that give the coefficient the carriers' own sign, and leave the Fermi level within 0.5 eV of the gap. At 300, 600 and 900 K it is still rising at one of those limits."], "on_the_method": {"known_error": "In our only tests with gaps over 1 eV in r²SCAN, on three oxides and TiCoSb, whose gaps reach 2.2 eV, it fell short of all 14 measured coefficients, typically by a third."}}, "run_times": {"this_property": ["r²SCAN+SOC single point with band energies, 3 runs (40 atoms, 24 k-points): from 53 s (bands at 23 k-points) to 1.9 min (bands at 76 k-points) on 16 vCPUs (AMD EPYC), summing to 3.9 min.", "BoltzTraP2, band interpolation and Boltzmann transport (40 atoms, 25 bands, 117 irreducible k-points): 8 s on 4 vCPUs (AMD EPYC).", "BoltzTraP2, band interpolation and search for valleys (40 atoms, 25 bands, 117 irreducible k-points): 4 s on 4 vCPUs (AMD EPYC).", "Together these used 63 vCPU-minutes."]}}